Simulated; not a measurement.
{"formula": "AgCuIn2Te4", "space_group": "I-4", "property": "piezoelectric response", "method": {"name": "r²SCAN+rVV10, from the Berry phases and stresses of strained cells, the Born charges and the vibrations at Γ, at 0 K, with the response to a field in r²SCAN", "program": "dft", "known_error": "In our tests of r²SCAN on three crystals like wurtzite, d₃₃ was 2 to 20% from the measured one, and a soft crystal's coefficients, or those whose electrons' and atoms' parts largely cancel, can be much further off."}, "notes": ["The coefficients are the independent ones of one domain, in Voigt's notation, with x along a and y in the plane of a and b. e is for a held strain, and d for a free crystal.", "The values leave out spin–orbit coupling.", "The remaining notes are on the crystal's structure and ground state.", "The ground state's two gaps alone don't show whether spin–orbit coupling has inverted the bands.", "r²SCAN+rVV10 puts Cu's and Ag's filled d levels too high, so such a compound's gap is typically 0.6 to 1.1 eV too narrow, and can close.", "With spin–orbit coupling a gap in r²SCAN+rVV10 is usually too narrow, unless the bands are inverted, so it needn't be nearer the real one than the gap without."], "caution": "Some of these results are doubtful; see the notes after them.", "values": {"largest_longitudinal_e_C_per_m2": null, "largest_longitudinal_d_pC_per_N": null, "largest_shear_d_pC_per_N": null, "size_of_hydrostatic_d_pC_per_N": null, "largest_longitudinal_g_mV_m_per_N": null, "largest_thickness_coupling_k2_percent": null, "largest_shear_thickness_coupling_k2_percent": null, "largest_clamped_film_e31f_C_per_m2": null, "largest_harvesting_figure_GPa": null, "e_C_per_m2": null, "d_pC_per_N": null}, "structure": {"cell": {"a": 6.317, "c": 12.662}, "sites": [["Ag", "2a", 0, 0, 0], ["Cu", "2c", 0, 0.5, 0.25], ["In", "2b", 0, 0, 0.5], ["In", "2d", 0, 0.5, 0.75], ["Te", "8g", 0.2303, 0.2637, 0.1309]], "relaxed_in": "r²SCAN+rVV10", "starting_structure": "a calculated one from the Materials Project"}, "ground_state": {"method": "r²SCAN+rVV10", "program": "dft", "energy_above_hull_meV_per_atom": 3, "magnetic_order": "none"}, "notes_on_the_results": {"notes": ["The numbers that follow are only as calculated, and are too unsure to count as results. The response to a field didn't converge with the k-points. The DFT code puts the error of ε∞ at 3.5.", "Piezoelectric stress coefficients, with x along a and y in the plane of a and b: e₁₄ = 0.05, e₁₅ = 0.00, e₃₁ = 0.00 and e₃₆ = 0.05 C/m². Strain coefficients, for a free crystal, as calculated but too unsure to count: d₁₄ = 2.1, d₁₅ = −0.1, d₃₁ = −0.2 and d₃₆ = 2.1 pC/N.", "Elastic constants, with the atoms free and no field: C₁₁ = 62.0, C₁₂ = 41.3, C₁₃ = 41.5, C₃₃ = 63.0, C₄₄ = 23.4, C₆₆ = 24.4 and C₁₆ = −0.3 GPa.", "The longitudinal e is largest in size along (x, y, z) = (0.55, 0.60, 0.58), at +0.06 C/m². Of that, −0.66 comes from the electrons with the atoms held, and +0.72 from the atoms' shifts.", "A plate's most nearly longitudinal thickness vibration has a coupling k² of under 0.1%, however the plate is cut. A shear thickness vibration's k² is up to 0.1%, with the normal along (x, y, z) = (−0.03, 0.71, 0.71).", "In a film that its substrate holds in the plane, the transverse coefficient e₃₁,f, which is the charge on its faces for a stretch in the plane, is up to 0.05 C/m² in size, with the film's normal along (x, y, z) = (0.55, 0.60, 0.58). The harvesting figure e₃₁,f²/ε is under 0.1 GPa.", "In size, the largest longitudinal d is 1.2 pC/N, along (x, y, z) = (0.55, 0.61, 0.58). The largest voltage coefficient g of a plate with electrodes on its faces, which is d over the free crystal's permittivity, both along its normal, is 10.1 mV m/N, along (x, y, z) = (0.55, 0.61, 0.57). The largest shear coefficient of any cut is 2.1 pC/N in size, with the field along c, and the shear in the plane normal to the field. The crystal isn't polar, so an equal pressure on all sides gives no polarisation.", "No total e here reaches 0.1 C/m², and two programs' values can differ by 0.02 C/m², so e and the figures that follow from it are rough."]}, "run_times": {"this_property": ["r²SCAN+rVV10 finite-difference Γ-point phonons with their ground state (8 atoms, 144 k-points): 5.1 min on 16 vCPUs (AMD EPYC).", "r²SCAN DFPT permittivity and Born charges with their ground state (8 atoms, 144 k-points, 8×8×8 k-mesh for the field's response in a reduced basis): 3.0 min on 16 vCPUs (AMD EPYC).", "r²SCAN DFPT permittivity and Born charges with their ground state (8 atoms, 600 k-points, 2,112-point k-mesh for the field's response in a reduced basis): 8.8 min on 32 vCPUs (AMD EPYC).", "r²SCAN+rVV10 single point with Berry-phase polarisation (8 atoms, 7×7×7 k-mesh): 3.3 min on 4 vCPUs (AMD EPYC).", "r²SCAN+rVV10 single point with Berry-phase polarisation, 4 runs (8 atoms, 7×7×7 k-mesh): 53 to 79 s each on 16 vCPUs (AMD EPYC), summing to 4.5 min.", "Together these used 8.3 vCPU-hours."]}}